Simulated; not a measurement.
{"formula": "Lu4Hf3O12", "space_group": "P-1", "property": "point defect", "of": {"defect": "Nb on Hf's site", "site": ["Hf", "1a", 0, 0, 0]}, "method": {"name": "DD-RSH-CAM supercell at one k-point, with the atoms held where r²SCAN left them after a search in PBEsol, and corrected for its size", "program": "VASP 6.6.1, with our DFT code for the band gap and the permittivities, and pydefect 0.10.1 for the correction", "known_error": "Seventeen donors' levels were 0.19 eV from measured ones on average, but the six deeper than 0.1 eV were 0.4 off and the worst 1.7."}, "notes": ["VASP then ran DD-RSH-CAM on five of the defect's structures and on the perfect cell, with the atoms held. Those are the states that were stable in r²SCAN or might become so, with any other spin that lay lowest in PBEsol but that neither of the two could hold, and the hybrid hasn't tested any other charge. The valence-band top is the perfect cell's highest level, moved by r²SCAN's step from its k-point to the true top, and the gap of 7.4 eV is DD-RSH-CAM's by our DFT code. These values leave out spin–orbit coupling, which narrows the ground state's gap by 0.15 eV. DD-RSH-CAM's share of exact exchange falls from 100% at short range to 24% at long range, which is the inverse of the crystal's electronic permittivity, and is half way between at 0.3 Å. Where a band edge is made of d levels whose shell isn't full, DD-RSH-CAM's gap can be far too wide: by 1 to 3 eV in the monoxides from MnO to NiO (Liu et al., 2020, J. Phys.: Condens. Matter 32, 015502). In our tests it is 0.7 eV too wide in TiO₂, whose shell is empty, and in LiCoO₂, whose cobalt has no moment, it is 6.5 eV where HSE06 gives 4.2.", "Where Nb has a partly filled d or f shell, its levels are less sure, since its structures and spins come from semilocal functionals, and a hybrid too can misplace such a shell.", "Each charge's spin was chosen at a k-point that splits degenerate levels, and in PBEsol unless another came close there, so a higher one may be the true one. Only the nearest neighbours are listed, so longer bonds may be left out.", "The remaining notes are on the crystal's structure and ground state.", "The gap in r²SCAN is typically 20 to 30% too narrow, by our tests.", "With spin–orbit coupling a gap in r²SCAN is usually too narrow, so it needn't be nearer the real one than the gap without."], "caution": "Some of these results are doubtful; see the notes after them.", "values": {"host_band_gap_eV": 7.43, "stable_charges": [1, 0, -1, -3], "transition_levels": [{"charges": "+1/0", "above_valence_band_eV": 4.57, "below_conduction_band_eV": 2.87}, {"charges": "0/-1", "above_valence_band_eV": 5.71, "below_conduction_band_eV": 1.73}, {"charges": "-1/-3", "above_valence_band_eV": 6.5, "below_conduction_band_eV": 0.94}]}, "structure": {"cell": {"a": 6.237, "b": 6.259, "c": 6.438, "alpha": 99.86, "beta": 98.75, "gamma": 99.48}, "sites": [["Lu", "2i", 0.3063, 0.1349, 0.6112], ["Lu", "2i", 0.3882, 0.6986, 0.8662], ["Hf", "1a", 0, 0, 0], ["Hf", "2i", 0.1509, 0.6039, 0.3291], ["O", "2i", 0.0284, 0.6771, 0.8864], ["O", "2i", 0.0822, 0.9185, 0.3075], ["O", "2i", 0.1721, 0.4267, 0.5736], ["O", "2i", 0.3157, 0.0699, 0.941], ["O", "2i", 0.4142, 0.5812, 0.1787], ["O", "2i", 0.4149, 0.8116, 0.5681]], "relaxed_in": "r²SCAN", "starting_structure": "a guess, made by putting other elements into another crystal's structure, and relaxing or resizing it with learned potentials"}, "ground_state": {"method": "r²SCAN", "program": "our DFT code", "energy_above_hull_meV_per_atom": 0, "magnetic_order": "none"}, "notes_on_the_results": {"notes": ["Charges from +1 to −3 were calculated, in a supercell of 76 atoms whose images lie 9.5 Å apart. There, at one mean-value k-point, away from Γ, VASP relaxed 23 defect structures with PBEsol, and then, with r²SCAN, the best at each charge that the defect held. A relaxation stops, often at its first step in the second functional, once it is predicted to gain under 4 meV more in the first or 8 meV in the second, and that gain is counted. One that runs out of steps may have up to 50 meV left. The size correction (after Kumagai and Oba) uses a static permittivity of 16.2 to 19.9 by axis. Of two sites it is on the one that is lowest at a charge of +1, by 0.08 eV in PBEsol. Its other charges were started only there, and on another site its levels may differ.", "As the Fermi level rises through the gap, the defect's charge goes from +1 to 0, then −1, then −3. (+1/0) lies 4.57 eV above the valence-band top and 2.87 eV below the conduction-band bottom. (0/−1) lies 5.71 eV above the valence-band top and 1.73 eV below the conduction-band bottom. (−1/−3) lies 6.50 eV above the valence-band top and 0.94 eV below the conduction-band bottom. It takes more than one electron at once (negative U), and there the charge −2 lies 0.27 eV higher.", "Counting from the valence-band top, the study from r²SCAN's energies, in HSE06's gap of 6.2 eV, has (+1/0) at 3.97 eV; (0/−1) at 4.90 eV; (−1/−3) at 5.37 eV. That puts (+1/0) 2.23 eV, (0/−1) 1.30 eV and (−1/−3) 0.83 eV below HSE06's conduction-band bottom.", "At a charge of +1, it has 6 O at 1.98 to 2.08 Å, where Hf had 6 O at 2.05 to 2.14 Å. At a charge of 0, with one unpaired electron and 91% of the atoms' spin on one Nb, it has 6 O at 2.02 to 2.16 Å, where Hf had 6 O at 2.05 to 2.14 Å. At a charge of −1, with two unpaired electrons and 93% of the atoms' spin on one Nb, it has 6 O at 2.11 to 2.26 Å, where Hf had 6 O at 2.05 to 2.14 Å. At a charge of −3, with two unpaired electrons and 87% of the atoms' spin on one Nb, it has 6 O at 2.14 to 2.40 Å, where Hf had 6 O at 2.05 to 2.14 Å, and lies 0.4 Å off the site.", "At a charge of −2, DD-RSH-CAM leaves a force of 0.8 eV/Å, net of any in the perfect cell, on an atom of a localised state that misses being stable by 0.27 eV, so that state might gain up to some tenths of an eV by relaxing.", "In r²SCAN another spin lay about as low at a charge of −3. The hybrid may not have been run with that spin, so such a charge may be more stable than it seems here."]}, "run_times": {"this_property": ["Our DFT code, r²SCAN DFPT permittivity and Born charges with their ground state (19 atoms, 48 k-points, further k-points of its own for the field's response): 25 s on 16 vCPUs (AMD EPYC).", "Our DFT code, RPA@r²SCAN dielectric matrix at one q-point with its ground state (19 atoms, 2 k-points, 1,001 empty bands, 150 eV screening cutoff): 25 s on 16 vCPUs (AMD EPYC).", "Our DFT code, DD-RSH-CAM single point (19 atoms, 3×3×3 k-mesh): 2.4 min on 16 vCPUs (AMD EPYC).", "Our DFT code, DD-RSH-CAM's screened stand-in single point with band energies (19 atoms, 3×3×3 k-mesh, bands at 6 k-points): 4.2 min on 16 vCPUs (AMD EPYC).", "Our DFT code, r²SCAN single point (19 atoms, 48 k-points): 23 s on 4 vCPUs (AMD EPYC).", "Our DFT code, HSE06 single point with band energies (19 atoms, 3×3×3 k-mesh, bands at 6 k-points): 2.7 min on 16 vCPUs (AMD EPYC).", "Our DFT code, r²SCAN single point with band energies (19 atoms, 100 k-points, bands at 4 k-points): 15 s on 16 vCPUs (AMD EPYC).", "Our DFT code, r²SCAN DFPT Γ-point phonons, permittivity and Born charges with their ground state (19 atoms, 48 k-points, further k-points of its own for the field's response): 81 s on 16 vCPUs (AMD EPYC).", "pydefect, finite-size charge corrections, 29 runs: 2 to 3 s each on 4 vCPUs, summing to 62 s.", "Its runs, timed or not, include those on the perfect crystal, and the semilocal search for the defect's structures."]}}